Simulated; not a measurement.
{"formula": "Sn2ClF3", "space_group": "P2_13", "property": "Mössbauer parameters", "of": {"nucleus": "119Sn"}, "method": {"name": "r²SCAN", "program": "dft", "known_error": "In our tests its isomer shifts missed 27 measured ones by 0.12 mm/s on average, and its splittings were typically a quarter off, and too large for tin(II)."}, "notes": ["The parameters are for atoms at rest. Velocities are for the γ ray of 23.87 keV. The splitting has the sign of eQVzz, for the excited level's tabulated quadrupole moment Q of −132 mb (Stone, IAEA, INDC(NDS)-0833, 2021). A site's number counts its element's sites in the structure's order.", "The isomer shift is against CaSnO₃ or SnO₂, from the density at the nucleus by a straight line that is fitted to the measured shifts of 27 sites. How well it ranks similar crystals hasn't been tested.", "Spin–orbit coupling is left out, which can move the gradients at and beside Sn. In our tests it moved some heavy elements' by next to nothing, and Bi's in Bi₂Se₃ by over half.", "The remaining notes are on the crystal's structure and ground state.", "The gap of a halide in r²SCAN is typically 25 to 35% too narrow, by our tests."], "caution": "The crystal's structure or ground state is in some doubt; see the notes after the results.", "values": {"sites": {"Sn1": {"isomer_shift_mm_per_s": 3.47, "quadrupole_splitting_mm_per_s": 1.81, "Vzz_1e21_V_per_m2": -21.8, "asymmetry": 0, "Vzz_axis": "along ⟨111⟩"}, "Sn2": {"isomer_shift_mm_per_s": 3.75, "quadrupole_splitting_mm_per_s": 1.47, "Vzz_1e21_V_per_m2": -17.8, "asymmetry": 0, "Vzz_axis": "along ⟨111⟩"}}, "mean_isomer_shift_mm_per_s": 3.61}, "structure": {"cell": {"a": 7.828}, "sites": [["Sn", "4a", 0.0994, 0.0994, 0.0994], ["Sn", "4a", 0.4328, 0.4328, 0.4328], ["Cl", "4a", 0.7608, 0.7608, 0.7608], ["F", "12b", 0.1168, 0.1243, 0.3687]], "relaxed_in": "r²SCAN", "starting_structure": "a measured one from the Crystallography Open Database"}, "ground_state": {"method": "r²SCAN", "program": "dft", "energy_above_hull_meV_per_atom": 0, "magnetic_order": "none"}, "notes_on_the_results": {"notes": ["By Löwdin's projections, Sn1's valence shell holds 1.78 s and 1.16 p electrons, of which the p orbital along the axis of Vzz holds 0.52 electrons, and the two across it 0.32 each on average; Sn2's valence shell holds 1.83 s and 1.15 p electrons, of which the p orbital along the axis of Vzz holds 0.48 electrons, and the two across it 0.33 each on average. These counts move charge from anions to cations, so they compare only between sites with like neighbours, and to about 0.03 electron. In our tests an imbalance of under 0.2 electron followed the gradient poorly. In a few test crystals an s electron was worth about +3.6 mm/s of shift, and a p electron −0.4.", "The remaining notes are on the crystal's structure and ground state.", "The crystal's relaxation began in space group P2_12_12_1 with 24 atoms in the primitive cell, and ended within 0.03 Å of the higher symmetry of space group P2_13.", "Learned potentials relaxed some other structures of this formula and put them higher, and DFT didn't calculate them, so one may still be lower."]}, "run_times": {"this_property": ["r²SCAN single point with electric field gradients (24 atoms, 96 k-points): 14 s on 16 vCPUs (AMD EPYC).", "r²SCAN single point (24 atoms, 96 k-points): 25 s on 16 vCPUs (AMD EPYC).", "Together these used 10 vCPU-minutes."]}}